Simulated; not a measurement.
{"formula": "KP3O8", "space_group": "P-3", "property": "orbital make-up of the electronic states", "method": {"name": "r²SCAN, with Löwdin's projections of the states", "program": "our DFT code", "known_error": "In our tests on 61 crystals, our DFT code and VASP agreed within 0.05 eV on a centre and 1 point on a share nine times in ten, but another choice of orbitals often changes a share by 10 to 60% of itself, and typically moves a centre by 0.1 eV, or by 0.3 for an early metal's d and 0.7 for a metal's p."}, "notes": ["Our DFT code projects the states on free atoms' orbitals, made orthogonal by Löwdin's method, and our own script averages over energy, so counts and shares are approximate.", "A shell's centre is the mean energy of the middle 80% of its filled states, over all its element's atoms, and its marks are the means around their 10% and 90% points. Its count includes its share of the bonds, so a formally empty shell has one too.", "What a shell has below the lowest energy that is counted, as in the 2s bands of N, O and F, is left out, so its count can be short.", "Energies are from the valence-band top, and states are counted down to −12 eV, or −17 for K 3p. A shell may have gaps between its marks, so its centre is a mean and needn't be a level. Weight in a distant band can pull a mark far out, and the centre too.", "The shares of the highest filled and the lowest empty state are means over any states that are degenerate with them. Those within 0.3 eV can differ, since a flatter band nearby can outweigh that state.", "The remaining notes are on the crystal's structure and ground state.", "The gap in r²SCAN is typically 20 to 30% too narrow, by our tests."], "caution": "Some of these results are doubtful; see the notes after them.", "structure": {"cell": {"a": 4.516, "c": 8.42}, "sites": [["K", "1a", 0, 0, 0], ["P", "1b", 0, 0, 0.5], ["P", "2d", "1/3", "2/3", 0.3144], ["O", "2d", "1/3", "2/3", 0.139], ["O", "6g", 0.0425, 0.3214, 0.3818]], "relaxed_in": "r²SCAN", "starting_structure": "a calculated one from the Alexandria database"}, "values": {"filled_shells": {"K 3p": {"electrons_per_atom": 6.0, "centre_eV": -10.41, "lower_mark_eV": -10.5, "upper_mark_eV": -10.3}, "P 3p": {"electrons_per_atom": 1.1, "centre_eV": -6.79, "lower_mark_eV": -10.0, "upper_mark_eV": -2.2}, "O 2p": {"electrons_per_atom": 4.9, "centre_eV": -3.04, "lower_mark_eV": -8.1, "upper_mark_eV": -0.5}}, "shares_within_0.3_eV_of_the_valence_band_top_percent": {"O 2p": 97, "P 3p": 1, "the rest": 2}, "shares_within_0.3_eV_of_the_conduction_band_bottom_percent": {"O 2p": 13, "P 3p": 1, "the rest": 86}, "shares_of_the_highest_filled_state_percent": {"O 2p": 98, "the rest": 1}, "shares_of_the_lowest_empty_state_percent": {"O 2p": 10, "P 3p": 1, "the rest": 89}}, "ground_state": {"method": "r²SCAN", "program": "our DFT code", "energy_above_hull_meV_per_atom": 11, "magnetic_order": "none"}, "notes_on_the_results": {"notes": ["The highest energy at which K 3p holds most of the states is −10.30 eV, with no empty range between that and the next filled states.", "The rest of the states lies in shells that aren't named, such as most elements' outer s, or in no orbital, as between the atoms. At the conduction-band bottom it is so large that the named shells are a poor description. Most metals' empty p shells aren't projected on, so their neighbours' counts and shares take in part of that weight."]}, "run_times": {"this_property": ["Our DFT code, r²SCAN single point with density of states (12 atoms, 147 k-points, 1,372-point k-mesh for the density of states): 14 s on 16 vCPUs (Intel Xeon)."]}}